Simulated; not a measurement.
{"formula": "MgSiS3", "space_group": "P2_1/m", "property": "lattice thermal conductivity", "of": {"temperature_K": 300}, "method": {"name": "the phonons' Boltzmann equation with three-phonon, four-phonon and isotope scattering, and wave-like tunnelling between branches, on forces from r²SCAN+rVV10", "program": "The DFT code, phono3py 4.13 and FourPhonon 1.3, with our own scripts for the force constants", "known_error": "In our test of r²SCAN+rVV10 near 300 K on 14 crystals of layers or chains, and none of molecules, it was typically a factor of 1.4 from the measured value, and mostly too high."}, "notes": ["The crystal is taken as perfectly ordered, and any mixing of its elements on one kind of site, as in a solid solution, would usually lower the conductivity, and greatly if their masses differ widely.", "The conductivity is a mean over directions, for the perfect lattice as it is at 0 K, whether or not that survives to this temperature.", "The force constants were fitted to the forces in 142 randomly displaced supercells, with Born charges found by perturbation theory with r²SCAN.", "Across weak bonds the value is the least sure: in three layered crystals, other random supercells moved it by 11 to 24%, and the ratio of the best direction to the worst by up to 37%.", "The strongest bonds set the cubic forces' share, which says little of a loosely held atom.", "The carriers' medians are weighted by the heat that each mode carries, and that of the free path needn't be the product of the other two. These medians follow whichever modes still carry the heat, so more scattering can raise them.", "The carriers' speed along a direction is only its part that way, and the figures that name no direction are of the mean.", "Branches are counted from the lowest at each wavevector.", "The phonons' mesh has 935 wavevectors, and a listed mode's share of the heat is that of all its equivalent wavevectors together. The modes nearest Γ also stand for the longer waves that the mesh misses, so their shares, and those of the lowest frequencies, depend on the mesh.", "Tunnelling between branches is in the conductivity, and is left out of the shares of the heat and of the medians.", "An element's sites are numbered in the order in which the structure lists them.", "Wavevectors q are in the reciprocal axes of the conventional cell.", "The remaining notes are on the crystal's structure and ground state.", "The gap in r²SCAN+rVV10 is typically 20 to 30% too narrow, by our tests."], "values": {"conductivity_W_per_m_K": 5.9, "conductivity_by_axis_W_per_m_K": {"a": 4.5, "b": 12, "c": 1.1}, "principal_conductivities_W_per_m_K": [0.99, 4.5, 12], "isotopically_pure_conductivity_W_per_m_K": 5.9, "conductivity_in_100_nm_grains_W_per_m_K": 4.2, "conductivity_by_axis_within_one_100_nm_grain_W_per_m_K": {"a": 3.0, "b": 8.8, "c": 0.71}, "frequency_below_which_heat_is_carried_in_100_nm_grains_cm-1": {"50%": 82, "90%": 263}, "percent_of_heat_by_the_lowest_three_branches_in_100_nm_grains": 44, "lattice_thermal_diffusivity_mm2_per_s": 3.6, "isochoric_heat_capacity_MJ_per_m3_K": 1.64, "heat_carriers": {"median_free_path_nm": 35, "median_speed_km_per_s": 3.2, "median_lifetime_ps": 8.8, "percent_of_heat_capacity_that_carries_half_the_heat": 1.6}, "heat_carriers_along_the_best_direction": {"median_speed_km_per_s": 3.0, "median_lifetime_ps": 7.2, "percent_of_heat_capacity_that_carries_half_the_heat": 1.5}, "heat_carriers_along_the_worst_direction": {"median_speed_km_per_s": 1.7, "median_lifetime_ps": 23, "percent_of_heat_capacity_that_carries_half_the_heat": 0.13}, "frequency_below_which_heat_is_carried_cm-1": {"50%": 63, "90%": 212}, "percent_of_heat_by_frequency_cm-1": {"0 to 50": 38, "50 to 100": 34, "100 to 150": 11, "150 to 200": 6, "200 to 250": 3, "250 to 300": 1, "300 to 350": 0, "350 to 400": 1, "over 400": 5}, "percent_of_heat_by_branch": {"1": 17, "2": 17, "3": 20, "4": 15, "5": 10, "6": 1, "7 to 30": 19}, "modes_that_carry_the_most_heat": [{"branch": 3, "at": "q = (0, 1/17, 1/5)", "equivalent_wavevectors": 4, "frequency_cm-1": 43, "speed_km_per_s": 6.7, "lifetime_ps": 31, "percent_of_heat": 3.5}, {"branch": 3, "at": "q = (0, 1/17, 0)", "equivalent_wavevectors": 2, "frequency_cm-1": 41, "speed_km_per_s": 7.1, "lifetime_ps": 37, "percent_of_heat": 2.5}, {"branch": 3, "at": "q = (1/11, 1/17, 0)", "equivalent_wavevectors": 4, "frequency_cm-1": 47, "speed_km_per_s": 6.2, "lifetime_ps": 20, "percent_of_heat": 1.7}, {"branch": 3, "at": "q = (1/11, 1/17, −1/5)", "equivalent_wavevectors": 4, "frequency_cm-1": 48, "speed_km_per_s": 5.9, "lifetime_ps": 19, "percent_of_heat": 1.6}, {"branch": 3, "at": "q = (1/11, 0, 0)", "equivalent_wavevectors": 2, "frequency_cm-1": 30, "speed_km_per_s": 5.8, "lifetime_ps": 28, "percent_of_heat": 1.1}, {"branch": 2, "at": "q = (1/11, 1/17, 0)", "equivalent_wavevectors": 4, "frequency_cm-1": 32, "speed_km_per_s": 4.3, "lifetime_ps": 24, "percent_of_heat": 1.0}, {"branch": 2, "at": "q = (1/11, 0, 0)", "equivalent_wavevectors": 2, "frequency_cm-1": 18, "speed_km_per_s": 3.4, "lifetime_ps": 67, "percent_of_heat": 0.9}, {"branch": 4, "at": "q = (1/11, 1/17, −2/5)", "equivalent_wavevectors": 4, "frequency_cm-1": 52, "speed_km_per_s": 5.2, "lifetime_ps": 18, "percent_of_heat": 0.9}], "heat_capacity_weighted_anharmonic_linewidth_percent_of_frequency": 2.2, "cubic_forces_at_classical_thermal_displacements_percent_of_harmonic": 17, "four_phonon_percent_of_heat_carrying_phonons_scattering": 10, "tunnelling_percent_of_conductivity": 3}, "structure": {"cell": {"a": 5.985, "b": 3.513, "c": 10.283, "beta": 96.76}, "sites": [["Mg", "2e", 0.0999, 0.25, 0.1653], ["Si", "2e", 0.3228, 0.25, 0.7377], ["S", "2e", 0.1961, 0.25, 0.9208], ["S", "2e", 0.6623, 0.25, 0.7193], ["S", "2e", 0.8382, 0.25, 0.3661]], "relaxed_in": "r²SCAN+rVV10", "starting_structure": "a calculated one from the Alexandria database"}, "ground_state": {"method": "r²SCAN+rVV10", "program": "dft", "energy_above_hull_meV_per_atom": 106, "magnetic_order": "none"}, "notes_on_the_results": {"notes": ["The direction of the lowest principal value lies 4° from the normal to a and b.", "The conductivity would be 12% higher without four-phonon scattering, and 4% lower in the relaxation-time approximation.", "Our own correction for the longest sound waves, which phono3py's mesh samples poorly, gives 9% of the conductivity.", "The grains' walls are taken to scatter every phonon. The conductivity in grains includes 0.20 W/(m K) of tunnelling, which was calculated again with the walls' scattering added to the modes' widths. The values by axis within one grain include tunnelling.", "Tunnelling isn't calculated again for the mean values without four-phonon scattering and with one isotope of each element, but is held at 0.20 W/(m K).", "By the fitted force constants, the lowest optical mode at Γ is 37 cm⁻¹, moving the atoms mostly along b, with 67% of its kinetic energy on S (29% on S1 and 22% on S2), 19% on Mg and 14% on Si; and the lowest mode of the waves that double the cell, at q = (0, 0, 1/2), is 21 cm⁻¹, moving the atoms mostly along b, with 65% of its kinetic energy on S (22% on S2 and 22% on S1), 18% on Si and 17% on Mg. Under 40 cm⁻¹ the fit can be off by tens of cm⁻¹, and can hide a weak instability. A mode can be low because its atoms are heavy, so these shares needn't show which atom is held most loosely.", "A separate calculation of its harmonic spectrum, by frozen waves, found no imaginary mode at its own wavevectors."]}, "run_times": {"this_property": ["Drawing of randomly displaced supercells: 2 s on 4 vCPUs (AMD EPYC).", "r²SCAN+rVV10 single point, 146 runs: from 3 s (30 atoms, 12 k-points) to 23 s (50 atoms, 24 k-points) on 16 vCPUs, summing to 21 min.", "r²SCAN DFPT permittivity and Born charges with their ground state (10 atoms, 80 k-points, further k-points of its own for the field's response): 17 s on 16 vCPUs (AMD EPYC).", "phono3py and FourPhonon, phonon Boltzmann transport with three-phonon scattering and randomly sampled four-phonon processes, after a fit of force constants to given forces (10 atoms, 935 three-phonon q-points): 6.7 min on 16 vCPUs (AMD EPYC).", "Together these used 7.6 vCPU-hours."]}}